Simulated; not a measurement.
{"formula": "CsNdTa2O7", "space_group": "P4/mmm", "property": "Seebeck coefficient against doping and temperature", "of": {"carriers": "holes"}, "method": {"name": "Boltzmann equation at a constant relaxation time, on HSE06's bands without spin–orbit coupling, as our own script fitted them to its levels and r²SCAN's", "program": "Our DFT code and BoltzTraP2 26.3.1", "known_error": "In our only tests with gaps over 1 eV in r²SCAN, on three oxides and TiCoSb, whose gaps reach 2.2 eV, it fell short of all 14 measured coefficients, typically by a third. Those tests were with spin–orbit coupling."}, "notes": ["BoltzTraP2 interpolated the bands from 179 k-points that symmetry leaves distinct, and misses further points near the edges by about 1 meV.", "Each mass is that of one parabolic band with as many holes and the same conductivity or Seebeck coefficient.", "While one sign of carrier conducts, the coefficient depends on how the relaxation time changes with energy, and not on its length. The second set of values has scattering in proportion to the density of states, which in doped crystals missed measurements by more, nearly always falling short, and sometimes had the wrong sign.", "Doping only moves the Fermi level in the static crystal's bands, which is crude at 10²¹ per cm³. Phonon drag and polarons are left out, and whether the crystal can be so doped or so heated isn't calculated.", "The remaining notes are on the crystal's structure and ground state.", "Nd is calculated as trivalent, with its 4f electrons held in the core, so their moment and levels are left out. Its PAW file is pslibrary's, regenerated with an added f projector that was set by agreement with VASP.", "The gap in r²SCAN is usually too narrow, but the 4f levels that are left out, above all Pr's and Tb's, can really lie inside a wide gap, and make the real one narrower still.", "The ground state's values with spin–orbit coupling are our DFT code's without it, plus the changes that VASP finds in r²SCAN, since our DFT code can't add it with our PAW files that hold 4f electrons in the core."], "caution": "Some of these results are doubtful; see the notes after them.", "structure": {"cell": {"a": 3.882, "c": 11.376}, "sites": [["Cs", "1a", 0, 0, 0], ["Nd", "1b", 0, 0, 0.5], ["Ta", "2h", 0.5, 0.5, 0.3036], ["O", "1d", 0.5, 0.5, 0.5], ["O", "2h", 0.5, 0.5, 0.1467], ["O", "4i", 0, 0.5, 0.3417]], "relaxed_in": "r²SCAN", "starting_structure": "a calculated one from the Open Quantum Materials Database"}, "values": {"net_doping_per_cm3": [1e+18, 1e+19, 1e+20, 1e+21], "seebeck_coefficient_microvolt_per_K": {"300 K": [675, 477, 281, 101], "600 K": [753, 555, 357, 168], "900 K": [799, 601, 403, 210]}, "seebeck_coefficient_with_scattering_by_density_of_states_microvolt_per_K": {"300 K": [640, 442, 250, 80], "600 K": [717, 519, 322, 131], "900 K": [758, 560, 362, 168]}, "seebeck_coefficient_by_axis_microvolt_per_K": {"a": {"300 K": [679, 481, 284, 102], "600 K": [752, 554, 356, 164], "900 K": [793, 594, 396, 201]}, "c": {"300 K": [590, 392, 193, 29], "600 K": [793, 596, 408, 314], "900 K": [937, 739, 543, 360]}}, "conductivity_over_relaxation_time_1e18_per_ohm_m_s": {"300 K": [0.011, 0.11, 1.1, 10], "600 K": [0.01, 0.1, 1.0, 9.7], "900 K": [0.0092, 0.092, 0.92, 8.8]}, "conductivity_over_relaxation_time_by_axis_1e18_per_ohm_m_s": {"a": {"300 K": [0.016, 0.16, 1.6, 15], "600 K": [0.015, 0.15, 1.5, 14], "900 K": [0.013, 0.13, 1.3, 13]}, "c": {"300 K": [0.0013, 0.013, 0.12, 0.39], "600 K": [0.00081, 0.0081, 0.078, 0.71], "900 K": [0.0012, 0.012, 0.12, 1.4]}}, "fermi_level_below_the_valence_band_top_eV": {"300 K": [-0.14, -0.08, -0.02, 0.08], "600 K": [-0.34, -0.22, -0.09, 0.05], "900 K": [-0.55, -0.37, -0.19, 0.01]}, "conductivity_mass_in_electron_masses": {"300 K": [2.5, 2.5, 2.6, 2.8], "600 K": [2.8, 2.8, 2.8, 2.9], "900 K": [3.1, 3.1, 3.1, 3.2]}, "seebeck_mass_in_electron_masses": {"300 K": [4.1, 4.1, 4.0, 3.7], "600 K": [3.7, 3.7, 3.7, 3.6], "900 K": [3.6, 3.6, 3.5, 3.5]}, "highest_power_factor_over_relaxation_time_1e10_W_per_m_K2_s": {"300 K": 12, "600 K": 27, "900 K": 39}, "doping_at_that_power_factor_per_cm3": {"300 K": 4e+20, "600 K": 1e+21, "900 K": 1e+21}, "seebeck_coefficient_at_that_power_factor_microvolt_per_K": {"300 K": 159, "600 K": 168, "900 K": 210}, "gap_of_these_bands_eV": 3.65}, "ground_state": {"method": "r²SCAN", "program": "our DFT code", "energy_above_hull_meV_per_atom": 32, "magnetic_order_without_4f_moments": "none"}, "notes_on_the_results": {"notes": ["The bands are r²SCAN's, corrected by a fit to HSE06's own levels at 58 k-points. Near the edges the fit misses a point that is left out of it by about 2 meV, on average.", "The bands have a gap of 3.65 eV, against a gap of 2.62 eV in r²SCAN. The 4f electrons of Nd are held in the core. That leaves out their moments, which would scatter the carriers, and their levels, which may lie in the gap and trap them.", "Within 0.3 eV of their top, the valence bands have maxima at M (one valley, shared by 2 bands) and at a point near k = (0.18, 0.18, 0) (4 valleys, 0.24 eV lower). Here k is in the reciprocal axes of the conventional cell. Valleys with a barrier of under 15 meV between them count as one.", "These bands leave out spin–orbit coupling, which our DFT code can't give with the PAW files that we made to hold 4f in the core. It would change the coefficient wherever it splits or moves a band's edge, and may well split the holes', which several bands share. In VASP's r²SCAN, the bands have a gap of 2.59 eV with it, and a gap of 2.62 eV without.", "The values without an axis are for grains of all orientations side by side. It can conduct under 5% as well along c as it does at best, so the coefficient there is of little use.", "The highest power factor is sought among the dopings of 10¹⁷ to 10²¹ per cm³ that give the coefficient the carriers' own sign, and leave the Fermi level within 0.5 eV of the gap. At 600 and 900 K it is still rising at one of those limits."]}, "run_times": {"this_property": ["Our DFT code, r²SCAN single point with band energies, 4 runs (11 atoms, 50 k-points): from 11 s (bands at 10 k-points) to 20 s (bands at 115 k-points) on 4 vCPUs (AMD EPYC), summing to 58 s.", "Gaussian-process model of a hybrid's correction to the bands, 3 runs: 1 to 2 s each on 4 vCPUs (AMD EPYC), summing to 5 s.", "Our DFT code, HSE06 single point with band energies, 2 runs (11 atoms, 36 k-points, light settings): 1.9 min (bands at 20 k-points) and 2.4 min (bands at 28 k-points) on 16 vCPUs (AMD EPYC).", "BoltzTraP2, band interpolation and Boltzmann transport (11 atoms, 9 bands, 179 irreducible k-points): 5 s on 4 vCPUs (AMD EPYC).", "BoltzTraP2, band interpolation and search for valleys (11 atoms, 9 bands, 179 irreducible k-points): 3 s on 4 vCPUs (AMD EPYC).", "Together these used 74 vCPU-minutes."]}}